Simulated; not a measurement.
{"formula": "YAl", "space_group": "Cmcm", "property": "relaxed structure and formation energy", "method": {"name": "r²SCAN", "program": "dft", "known_error": "On alloys and other crystals with few anions or none in our tests, it missed measured formation enthalpies by 0.05 eV per atom and volumes by 1.5% on average."}, "notes": ["A learned potential took the relaxation's first steps, and DFT finished it. No distortion of lower symmetry was looked for, except any that an order of spins or orbitals brings, so the crystal may be unstable against one.", "The hull is built from a list of measured and predicted phases of these elements, in the same method. Most of those were relaxed by a learned potential and then loosely by DFT, which in a few left the potential's cell as it was.", "In our tests the cohesive energies of 22 transition metals missed by 0.4 eV per atom on average, and a compound carries its elements' errors in proportion.", "The states at the Fermi level are averaged over about 0.1 eV.", "The formation energy is relative to hcp Y (ferromagnetic in r²SCAN, unlike the real metal; the moments lower it by about 40 meV per atom) and fcc Al.", "The relaxed crystal is itself among the listed phases, one from the Materials Project."], "caution": "Some of these results are doubtful; see the notes after them.", "values": {"formation_energy_eV_per_atom": -0.47, "energy_above_hull_meV_per_atom": 9, "cohesive_energy_eV_per_atom": 4.33, "band_gap_eV": 0.0, "states_at_fermi_level_per_eV_per_atom": 0.64, "unenhanced_sommerfeld_coefficient_mJ_per_K2_per_mol_of_atoms": 1.51, "density_g_per_cm3": 3.76, "volume_Å3_per_atom": 25.57, "magnetic_order": "ferromagnetic", "kind_of_order_is_decided_in_this_method": true, "net_moment_μB_per_formula_unit": 0.29, "dimensions_of_bonding": 3, "is_polar": false, "nearest_neighbours_Å": {"Al–Al": 2.63, "Y–Al": 3.13}, "neighbours": {"Y": "7 Al (4 at 3.13, 1 at 3.21 and 2 at 3.22 Å) and 6 Y (2 at 3.77 and 4 at 3.89 Å)", "Al": "2 Al at 2.63 Å (106° apart) and 7 Y (4 at 3.13, 1 at 3.21 and 2 at 3.22 Å)"}, "lowest_mixture_of_other_formulas": [{"formula": "Y3Al2", "space_group": "I4/mcm", "share_of_atoms": 0.625, "formation_energy_eV_per_atom": -0.4, "structure_is_by_analogy": true}, {"formula": "YAl2", "space_group": "Fd-3m", "share_of_atoms": 0.375, "formation_energy_eV_per_atom": -0.581, "structure_is_from": "the Materials Project"}], "energy_above_that_mixture_meV_per_atom": -2}, "measured": ["Measured: density 3.921 g/cm³ (X-ray density)."], "structure": {"cell": {"a": 4.372, "b": 11.16, "c": 4.193}, "sites": [["Y", "4c", 0, 0.1407, 0.25], ["Al", "4c", 0, 0.4287, 0.25]], "relaxed_in": "r²SCAN", "before_relaxation": {"source": "a calculated one from the Materials Project", "space_group": "Cmcm", "cell": {"a": 4.004, "b": 11.49, "c": 4.337}, "sites": [["Y", "4c", 0, 0.1489, 0.25], ["Al", "4c", 0, 0.4318, 0.25]]}}, "notes_on_the_results": {"notes": ["The crystal lies 9 meV per atom above another structure of this formula, one built by analogy with a form of TbAl, in space group Pbcm. That structure has a formation energy of −0.479 eV per atom and 23.5 Å³ per atom, and is listed with 16 atoms in its primitive cell. On its own mesh of k-points, that structure's gap is zero in r²SCAN.", "DFT often gives a metal weak moments that the real one lacks, so this one's may not be real."]}, "run_times": {"relaxation_and_ground_state": ["r²SCAN single point, 9 runs: from 2 s (4 atoms, 480 k-points, light settings) to 96 s (8 atoms, 240 k-points, spin-polarised, light settings) on 4 vCPUs, summing to 5.3 min.", "r²SCAN single point, 2 runs (8 atoms, spin-polarised, light settings): 16 s (240 k-points) and 19 s (270 k-points) on 16 vCPUs (AMD EPYC).", "r²SCAN relaxation, 4 runs (4 atoms): from 12 s (2,048 k-points, 5 steps) to 37 s (2,048 k-points, spin-polarised, 5 steps) on 16 vCPUs (AMD EPYC), summing to 84 s.", "r²SCAN relaxation (4 atoms, 420 k-points, 5 steps): 28 s on 4 vCPUs (AMD EPYC).", "r²SCAN single point with band energies (4 atoms, 2,048 k-points, bands at 358 k-points, spin-polarised): 13 s on 16 vCPUs (AMD EPYC).", "Together these used 58 vCPU-minutes."]}}